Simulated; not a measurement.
{"material": "amorphous Nb₅₄Ta₃₇Hf₉ oxide", "nominal_atomic_percent": {"Hf": 2.6, "Nb": 15.63, "O": 71.06, "Ta": 10.71}, "how_its_cells_were_made": "The learned potential PET-MAD-S 1.6 cooled 6 melts of about 99 atoms (starting temperature 4100 to 4400 K) at 90 to 97 K/ps, with its pressure corrected to DFT's, to 45% of their starting temperature, and then to 300 K in a few ps. VASP, in r²SCAN+rVV10 without spin, then relaxed each glass's atoms and volume at 0 K. Springs kept the hot anions from pairing. So fast a quench leaves more disorder than a real glass has, and the composition may really crystallise or unmix.", "cell": "Number 2 of 6. One cell's values scatter about the glass's.", "atoms_in_the_cell": {"Hf": 2, "Nb": 16, "O": 69, "Ta": 10}, "structure": {"method": "A learned potential's quench, last relaxed in r²SCAN+rVV10 by our DFT code.", "cubic_cell_side_angstrom": 11.195, "positions_angstrom": {"Hf": [[1.0, 3.7, 4.35], [8.86, 0.23, 3.8]], "Nb": [[7.39, 8.21, 11.14], [4.02, 3.95, 3.57], [1.94, 6.82, 6.2], [2.13, 8.85, 1.2], [2.34, 5.44, 1.45], [6.12, 10.52, 7.19], [0.18, 9.07, 8.57], [1.15, 0.25, 5.77], [10.15, 11.13, 11.08], [5.53, 4.84, 11.03], [10.44, 4.94, 1.58], [7.42, 8.54, 3.76], [5.96, 0.76, 2.71], [10.29, 8.7, 1.77], [10.14, 8.96, 5.55], [8.01, 7.32, 7.38]], "O": [[1.45, 5.51, 5.05], [9.49, 8.77, 3.47], [0.33, 5.01, 9.04], [2.3, 7.19, 0.46], [2.36, 10.5, 4.7], [5.67, 8.46, 4.25], [10.62, 10.73, 4.75], [0.19, 7.72, 5.26], [0.92, 1.72, 4.7], [1.58, 10.2, 9.12], [6.15, 9.47, 10.7], [9.87, 6.89, 1.4], [3.57, 5.79, 2.76], [5.43, 5.02, 4.4], [3.13, 8.02, 5.43], [6.45, 6.21, 7.05], [3.7, 4.73, 0.14], [0.78, 8.5, 2.56], [9.03, 9.24, 0.21], [8.65, 1.04, 10.9], [10.12, 10.31, 9.39], [3.45, 5.75, 6.96], [9.96, 2.85, 8.91], [7.26, 10.4, 2.8], [0.76, 5.89, 2.39], [4.85, 10.3, 5.9], [8.41, 4.4, 1.84], [10.62, 3.88, 3.11], [5.05, 2.44, 3.02], [5.79, 4.69, 1.78], [4.6, 10.89, 3.22], [3.45, 9.92, 0.24], [5.64, 0.78, 0.72], [9.16, 1.61, 5.45], [6.2, 6.54, 10.95], [7.22, 8.11, 1.77], [7.69, 3.67, 4.45], [8.11, 10.02, 5.09], [0.48, 9.69, 0.46], [11.06, 3.75, 6.12], [6.95, 8.93, 7.69], [10.18, 2.93, 0.63], [6.86, 1.09, 4.44], [9.69, 8.58, 7.45], [3.32, 8.72, 2.67], [3.39, 0.95, 9.98], [0.34, 1.15, 10.42], [1.67, 2.83, 9.14], [9.27, 5.91, 7.66], [7.1, 0.87, 7.1], [7.9, 1.7, 2.25], [2.3, 3.68, 2.58], [9.93, 10.92, 1.91], [8.38, 7.7, 5.57], [8.27, 7.33, 9.5], [8.26, 3.34, 7.1], [0.11, 1.13, 7.41], [0.83, 4.48, 0.41], [7.72, 6.57, 3.59], [2.53, 0.69, 7.12], [9.57, 5.02, 10.76], [5.56, 3.25, 6.44], [3.08, 3.47, 5.02], [10.98, 7.7, 9.9], [1.13, 7.46, 7.75], [6.84, 3.39, 10.92], [5.18, 10.85, 8.75], [0.45, 9.81, 6.74], [5.21, 4.62, 9.01]], "Ta": [[10.04, 2.53, 6.96], [4.76, 10.95, 10.64], [3.9, 9.41, 4.36], [5.1, 4.93, 7.22], [10.07, 6.15, 9.38], [7.21, 2.44, 5.86], [0.12, 3.37, 10.07], [8.29, 2.68, 0.72], [7.02, 4.94, 3.25], [1.87, 0.94, 8.88]]}}, "density": {"method": "The volume that VASP's r²SCAN+rVV10 gave after the learned potential's quench.", "known_error": "It was 4% from the measured density (root mean square) in 45 oxide glasses and dense films.", "g_per_cm3": 5.63}, "thermal_conductivity": {"method": "Calculated by the harmonic theory of Allen and Feldman, in r²SCAN+rVV10 without spin, by our plane-wave PAW DFT code. That relaxed the cell's atoms again at its volume, to 0.003 eV/Å, and found its force constants by perturbation theory, at 500 eV and Γ. They were interpolated to 4×4×4 wavevectors, with the long-ranged forces of the Born charges. A mode's diffusivity sums its couplings to the others by the heat flux, and we gave that sum's delta function a Gaussian's standard deviation of 1.1 meV, which is four spacings of the lower half of the modes. The modes have Bose–Einstein statistics, and the structure is frozen at every temperature. Anharmonicity, the long free paths of sound waves, any electrons' heat and a film's interfaces are left out.", "known_error": "It usually reads low, and it failed its check on films. For about 55 bulk oxide glasses at room temperature, it gave a median 0.8 of the measured value, and 0.65 to 1.1 for eight in ten. About a quarter of those were measured as diffusivities, which we multiplied by our own heat capacities. For 19 oxide and nitride films the median was 0.8 too, but that range was 0.5 to 1.6, and it predicted the changes between one laboratory's films no better than assuming none. In–Zn and In–Ga–Zn oxides read 0.45 to 0.75, and no oxide of Hf or Zr could be checked. Other temperatures are nearly unchecked, and the cold values can be much lower still, as Si₃N₄'s was at 100 K.", "at_300_k_w_per_m_k": 0.714, "along_x_y_and_z_at_300_k_w_per_m_k": [0.719, 0.714, 0.711], "by_temperature_w_per_m_k": {"100 K": 0.376, "150 K": 0.508, "200 K": 0.601, "250 K": 0.666, "300 K": 0.714, "400 K": 0.777, "500 K": 0.813, "600 K": 0.835}}, "dielectric_response": {"method": "Perturbation theory in r²SCAN+rVV10 by our DFT code, on a shifted 2×2×2 mesh, with the ions' part from the harmonic modes at Γ. One soft mode can dominate that part in a cell.", "known_error": "These weren't themselves checked against measurements. In 356 oxide cells both constants were a median 2% above those of a method in VASP, whose static constant erred by about 25% against measured oxides. That one was 1.6 to 1.8 times too high for five of nine films with much La or Zr, and only 0.4 to 0.6 of the four highest measured constants, those of Nb₂O₅, SrTa₂O₆, LaLuO₃ and a bismuth borate.", "electronic_dielectric_constant": 4.44, "static_dielectric_constant": 24.1, "mean_born_charges_e": {"Hf": 5.58, "Nb": 6.28, "O": -2.55, "Ta": 6.44}}, "run_times": ["r²SCAN+rVV10 relaxation, perturbation theory with a field and Allen–Feldman sums in our DFT code (97 atoms): 661 s on 16 vCPUs (AMD EPYC)."]}